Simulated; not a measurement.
{"title": "Selective deposition: HfCp(NMe₂)₃ [(cyclopentadienyl)tris(dimethylamido)hafnium] on a layer of the inhibitor iPrOH [isopropanol] on bare Ru(0001)", "layer": {"each_molecule_binds_by": "iPrOH → C₃H₇O* + ½ H₂", "molecules_in_the_full_cell": 6, "molecules_per_nm2": 3.8, "note": "The layer is taken as given here, whether or not it would form and last at a process's temperature."}, "notation": "A star marks what is bound to the surface, and an inhibitor's group is written as its formula in square brackets.", "series": [{"series": "Selective deposition: HfCp(NMe₂)₃ [(cyclopentadienyl)tris(dimethylamido)hafnium] on a layer of iPrOH [isopropanol] on each surface", "what_changes": "the surface"}, {"series": "Selective deposition: each precursor on a layer of iPrOH [isopropanol] on bare Ru(0001)", "what_changes": "the precursor"}, {"series": "Selective deposition: HfCp(NMe₂)₃ [(cyclopentadienyl)tris(dimethylamido)hafnium] on a layer of each inhibitor on bare Ru(0001)", "what_changes": "the inhibitor"}], "method": {"slab": "The slab was cut from the bulk crystal, with 4 atomic layers. The lowest 2 are held at the bulk's places. Its pattern was then repeated in a wider cell. Learned potentials proposed the layer's packing. For this record DFT relaxed all but the 50 held atoms of the slab's 166 (Ru₁₀₀C₁₈H₄₂O₆), in a periodic cell of 13.49 by 13.49 Å at 120° (1.57 nm²) that is 30 Å high. Those atoms and that height are the full layer's.", "dft": "Plane-wave PAW DFT, with a cutoff of 540 eV (around which the plane waves fade out), a 2×2 mesh of k-points shifted from Γ by 0.5 and 0.5 of a step, Gaussian smearing of 0.2 eV and a dipole correction. Each gas is one molecule in a box, at the same cutoff. Structures were converged on r²SCAN+rVV10's own forces, to 0.05 eV/Å, or at worst 0.1, unless a doubt says otherwise, by our optimiser, in which a learned potential only chooses the next point. Each energy is then a single point with a search for lower electronic states, magnetic ones included. The values in optB88-vdW and rev-vdW-DF2 are such single points on r²SCAN+rVV10's structures, and not those methods' own minima or saddles.", "search": "The structures were proposed by the potential PET-MAD (PET-MAD-S 1.6, learned from r²SCAN without spin), with D3(BJ) added. For binding, the whole precursor was dropped on the layer from up to 28 starts, and the lowest were briefly annealed with the layer. A reaction's own start counts as bound too, unless the potential's way in to it has a hump that would hinder it. A lower start behind such a hump is noted, or listed as a reaction if it binds by over 1.8 eV. Each search's energies count from the lowest, in DFT, of a few forms of the layer alone, among them any lower one that it had itself made. These reactions were searched, unless a note says otherwise: the sort that is fastest on the clean face and up to two others, at the roomiest places that the layer leaves, and the likeliest of a few sorts of attack on the inhibitor. For each, the precursor was lowered into the layer from up to 28 starts, held with its bonds half made, and annealed. The lowest structures were climbed to saddles, or scanned along those bonds. Where the top was low, the precursor was also drawn back out by stages, to look for a higher point on its way in. DFT then converged the best path's top and its products, but didn't follow the path between them. A saddle has a negative curvature in DFT along the reacting bonds, and may have soft unstable motions besides. Where none was reached, the top is a structure that springs held, without the springs' energy, which can lie above or below the true saddle. Where the way in has a top too, the values are for the one whose free energy at 500 K is estimated to be higher, and each rate takes whichever is higher by its own method and temperature. A second learned potential also annealed some of the best structures, and its structure is used where DFT found that clearly lower. Where that had lowered a saddle much, its products were also relaxed from there, and are given if they're clearly lower. A lower pose or path, or another reaction altogether, may exist.", "states": "All of these are r²SCAN+rVV10's, unless a key names another method. An atom's number is its place in the cell, and a bonded neighbour is any atom within about 1.3 times the sum of the covalent radii, which at a saddle can be a mere contact. Energies count from the surface before the step, with any arriving gas far away. The dipole is the whole cell's, and is positive where its positive end is on top. The room above a site is the mean distance to the inhibitors' nearest heavy atom from points 1.5, 3 and 4.5 Å above it, each counted up to 6 Å. Positions are those of the precursor and the atoms that hold it, with the vacuum along +z.", "rates": "Rates are by transition-state theory, from each named method's energies on r²SCAN+rVV10's structures, with a value for each temperature. The spread is the range of the methods' logarithms. rev-vdW-DF2 and optB88-vdW are close kin, so their agreement shows little. Gases are ideal, with their translation, rigid rotation, symmetry number and spin. Estimated vibrations come from a rule of ours, which turns a gas's rigid motions into soft vibrations and is fitted to calculated ones, so their prefactors are only typical ones. On 919 calculated states, most of them outside that fit, it misses the free energy's thermal part by 12% on average (about 13-fold in a rate at 280 °C), and by far more with bulky ligands, so it's shifted to match a like calculated state where there is one. For a bulky precursor that is bonded or reacting on an insulator's layer, that shift instead comes from fits of ours to how tightly its structure is held, made on about 4,000 calculated states. With each face left out in turn, they miss those states' thermal part by 5% on average (about threefold in a rate at 250 °C). They're less sure in the most crowded states, and at a top that is no saddle. On a conductor's layer the same fits are used, and are less sure, since they were made on insulators. They're corrected there by half of their mean miss on the clean face, for that precursor or else for others. Every site is taken to cover 0.2 nm², to match the calculated one, to ignore its neighbours and to trap each molecule that strikes it while it's empty. Desorption follows from that by detailed balance. “At once” marks a constant over kT/h, about 10¹³ s⁻¹, where this theory fails and no spread is given. A reaction's rate is how fast an unreacted site is converted for good, if that were its only reaction. A product can fall back until its by-product leaves, or until a further step uses it up, which is assumed to take a second. Only the time that a site spends unreacted is counted, so a rate can exceed that step's. An H atom that splits off an arriving molecule on a metal is assumed not to return. The rate includes the wait for a molecule, so it can't exceed the collisions, and methods that all reach that limit may still differ on the barrier. Tunnelling, other conformers and a weakly bound molecule's free gliding are left out, so the spread isn't the whole error. These are single steps on an ideal face, and not rates of growth."}, "known_errors": ["This method's transition states missed our check against measurements: r²SCAN+rVV10 put 18 of 19, mostly of small molecules on silicon and metals, lower against the gas than experiments do, and was off by 0.38 eV on average (76% of their mean size, or 3.7 decades in a rate at 250 °C), and rev-vdW-DF2 by 0.30 eV (59%). A second check judged r²SCAN+rVV10's mean errors by pass marks that we fixed beforehand. Its measurements are mostly of small molecules, and its desorptions mostly of weakly bound ones, near 200 K. The 55 free-energy barriers to desorption from metals were 22% off, mostly too high, which passes, but is no better than guessing one value for all (rev-vdW-DF2 was 30% off, mostly too low, and misses). Without Au and Ag r²SCAN+rVV10's error is 32%, which would miss. The 31 on bare oxides and graphite were 18% off, which passes (rev-vdW-DF2 was 29% off, and misses). The 20 prefactors of desorption were 1.5 decades off, mostly too high, which only just passes, but is no better than guessing one value for all. The 16 free-energy barriers to a first reaction on metals were 26% off, mostly too low, which misses (rev-vdW-DF2 was 26% off, mostly too low, and misses). The 14 free-energy barriers to a layer's decomposition on metals were 51% off, mostly too high, which misses, and is no better than guessing one value for all (rev-vdW-DF2 was 50% off, and misses). The worst was four times too high, in a perfect layer that left its fragments no free site, and 3 more layers gave no value. The 10 chances that a precursor reacts at a collision were 4.2 decades off, too high in 8, which misses, and is no better than guessing one value for all (rev-vdW-DF2 was 4.0 decades off, too high in 8, and misses). About half of those references are our estimates from the dose that saturates a face, whereas the calculation is for its best site. The 12 chances that H₂ or CH₄ reacts at a collision with a metal were 1.6 decades off, too high in 12, which passes (rev-vdW-DF2 was 1.0 decades off, too high in 10, and passes). The 43 full layers' densities were 27% off, which misses. On metals the outcome was right for 42 of 43 molecules that react on heating, and 18 of 27 that leave whole, which misses. Another 5 of its slowest cases hadn't ended. No rate was checked for a precursor of Mo, Ru or Hf, on a native oxide, or for any precursor on a layer.", "The layer is one packing in a small periodic cell, on an ideal slab, and a missing molecule repeats in every cell. A real layer has a range of gaps, and boundaries and dirt, and can spread aside to make room. A co-reactant can also change it, as by hydrolysing a silane's remaining ligands. So these numbers don't say whether a real film grows. No barrier in a layer has been checked against a measurement.", "Forty cases on layers were searched again, from another seed and with twice the effort. In r²SCAN+rVV10, 76 bound states moved by 0.06 eV on average (5% of the binding), and three were lower by 0.2 to 0.9 eV. 126 reactions' tops moved by 0.15 eV (13% of their mean distance from the gas's level): 12 were lower by 0.2 to 1.3 eV, and 14 higher by 0.2 to 1.0. So the fastest rate at 250 °C moved over a hundredfold on 17 of 75 faces. Both searches share their potentials and their rules for sites, and can miss the same path.", "Outside the rates, energies are electronic ones, extrapolated to no smearing, with no zero-point, thermal or entropy terms and no spin–orbit coupling. They hold for this slab and coverage, and the slab's size wasn't varied for this case.", "These are calculated steps on ideal slabs, and no forecast of whether or where a film grows, even where the methods agree. A rule that we built on such steps called 22 of 50 published cases of selective deposition rightly (44%), where always saying “no selectivity” gets 25."], "on_the_full_layer": {"the_layer_alone": {"room_above_the_roomiest_site_Å": 2.8, "work_function_eV": 3.11, "dipole_e_Å": 1.77}, "binding": {"value": {"quantity": "adsorption energy of the whole precursor, which is negative where it binds", "eV": {"r²SCAN+rVV10": -0.66, "optB88-vdW": -0.82, "rev-vdW-DF2": -0.54}, "agreement": "The slab's 3 methods with dispersion agree on the sign, and span 0.28 eV, or 42% of r²SCAN+rVV10's value."}, "held_by": "no bond or hydrogen bond, going by distances", "shortest_distances_Å": {"its H to an inhibitor's H": 2.21}, "height_of_its_Hf_above_the_undisturbed_layer's_highest_heavy_atom_Å": 3.8, "bader_charge_of_the_bound_molecule_e": 0.0}, "reactions": [{"sort": "scission of one of its C–H bonds", "equation": "HfCp(NMe₂)₃ → C₁₁H₂₂HfN₃* + H*, by C–H scission", "outcome": "DFT converged a saddle, which in the learned potential leads from the whole precursor to the products.", "doubts": ["Some of these results are doubtful; see the notes after them."], "values": [{"quantity": "energy of the saddle, from the layer and the gas apart", "eV": {"r²SCAN+rVV10": 0.34, "optB88-vdW": 0.67, "rev-vdW-DF2": 0.84}, "agreement": "The slab's 3 methods with dispersion agree on the sign, and span 0.50 eV, or 147% of r²SCAN+rVV10's value."}, {"quantity": "barrier, from the bound precursor to the saddle", "eV": {"r²SCAN+rVV10": 1.01, "optB88-vdW": 1.49, "rev-vdW-DF2": 1.38}, "agreement": "The slab's 3 methods with dispersion span 0.48 eV, or 48% of r²SCAN+rVV10's value."}, {"quantity": "that top less the same reaction's on the clean face, each from its own reactants apart, in its own cell and at its own best site, which needn't be the same one", "eV": {"r²SCAN+rVV10": 3.4, "optB88-vdW": 2.84, "rev-vdW-DF2": 3.17}, "agreement": "The slab's 3 methods with dispersion agree on the sign, and span 0.56 eV, or 16% of r²SCAN+rVV10's value."}, {"quantity": "reaction energy with all the products on the surface, from the layer and the gas apart", "eV": {"r²SCAN+rVV10": -0.39, "optB88-vdW": 0.01, "rev-vdW-DF2": 0.17}, "agreement": "The slab's 3 methods with dispersion disagree on the sign, and span 0.56 eV, or 144% of r²SCAN+rVV10's value."}], "states": [{"state": "the reaction's top", "energy_eV": 0.34, "lengths_Å": {"C168–H173": 1.54, "H173–Ru94": 1.65, "C168–Ru94": 2.05}, "height_of_its_Hf_above_the_undisturbed_layer's_highest_heavy_atom_Å": 1.4, "bonded_neighbours_Å": {"Ru94": "H173 1.65, C168 2.05, 9 Ru at 2.67 to 2.77", "C168": "C172 1.46, C169 1.46, Ru94 2.05, Ru95 2.44, Ru99 2.50", "H173": "Ru94 1.65"}, "bader_charges_e": {"Ru94": 0.09, "C168": -0.24, "H173": -0.04}, "work_function_eV": 2.6, "dipole_e_Å": 2.19}, {"state": "the products on the surface", "energy_eV": -0.39, "lengths_Å": {"C168–H173": 2.91, "H173–Ru94": 1.85, "C168–Ru94": 2.07}, "height_of_its_Hf_above_the_undisturbed_layer's_highest_heavy_atom_Å": 1.5, "bonded_neighbours_Å": {"Ru94": "H173 1.85, C168 2.07, 9 Ru at 2.64 to 2.77", "C168": "C172 1.45, C169 1.46, Ru94 2.07, Ru95 2.44, Ru99 2.50", "H173": "Ru94 1.85, Ru93 1.86, Ru89 1.88"}, "bader_charges_e": {"Ru94": 0.21, "C168": -0.29, "H173": -0.28}, "work_function_eV": 2.65, "dipole_e_Å": 2.14}], "positions_Å": {"the reaction's top": "Ru94 0.07 7.76 12.46; Ru95 -2.66 7.78 12.32; Ru99 -1.36 10.11 12.34; Hf167 -1.81 8.54 17.38; C168 -1.06 8.33 14.07; C169 -2.17 7.53 14.58; C170 -3.08 8.40 15.26; C171 -2.50 9.68 15.34; C172 -1.24 9.66 14.64; H173 0.34 7.69 14.09; H174 -2.19 6.45 14.61; H175 -4.07 8.14 15.60; H176 -3.02 10.56 15.68; H177 -0.44 10.37 14.79; C178 -1.45 6.79 19.56; N179 -1.64 6.67 18.12; C180 -1.85 5.29 17.76; H181 -2.30 6.36 20.12; H182 -0.54 6.27 19.89; H183 -1.36 7.84 19.87; H184 -1.97 5.19 16.69; H185 -1.00 4.66 18.07; H186 -2.75 4.88 18.25; C187 -4.42 8.33 18.94; N188 -3.38 9.22 18.47; C189 -3.60 10.57 18.94; H190 -4.24 7.30 18.61; H191 -4.48 8.32 20.04; H192 -5.41 8.63 18.57; H193 -2.85 11.25 18.55; H194 -4.59 10.94 18.63; H195 -3.56 10.63 20.04; C196 -0.20 11.04 17.89; N197 -0.20 9.60 18.03; C198 0.92 9.13 18.82; H199 0.72 11.41 17.42; H200 -1.03 11.36 17.26; H201 -0.30 11.54 18.87; H202 0.94 8.04 18.85; H203 0.87 9.51 19.86; H204 1.87 9.47 18.40"}, "notes_on_the_results": {"doubts": ["The search moved inhibitors by up to 2.9 Å across the face, and the energies include that. No barrier to those moves was calculated, so the layer may block more than this shows."]}}, {"sort": "scission of its Hf–NMe₂ bond", "equation": "HfCp(NMe₂)₃ → Hf(C₅H₅)(NMe₂)₂* + NMe₂*"}, {"sort": "an attack at the O that anchors the inhibitor, with a ligand going to the face's Ru", "equation": "[C₃H₇O]* + HfCp(NMe₂)₃ → NMe₂* + [C₃H₇O]Hf(C₅H₅)(NMe₂)₂"}], "rates": {"celsius": [150, 250, 350], "gas_pressure_Pa": 10, "log10_collisions_with_a_site_per_second": [4.1, 4.1, 4.0], "the_whole_molecule": {"vibrations": "estimated", "entropy_of_adsorption_J_per_mol_K_at_250_C_and_1_bar": -215, "desorption": {"log10_rate_constant_per_second": {"r²SCAN+rVV10": [12.5, "at once", "at once"], "rev-vdW-DF2": ["at once", "at once", "at once"], "optB88-vdW": [10.6, 12.3, "at once"]}}, "log10_share_of_sites_taken_if_it_did_not_react": {"r²SCAN+rVV10": [-8.4, -9.7, -10.6], "rev-vdW-DF2": [-9.8, -10.9, -11.6], "optB88-vdW": [-6.5, -8.2, -9.3], "spread": [3.3, 2.7, 2.3]}}, "reactions": [{"equation": "HfCp(NMe₂)₃ → C₁₁H₂₂HfN₃* + H*, by C–H scission", "note": "By r²SCAN+rVV10 at 150 °C its H could return within a second, so its rate holds only if that H is carried off.", "vibrations": "estimated", "over_its_transition_state_from_the_bound_molecule": {"log10_prefactor_per_second_at_250_C": 11.7, "arrhenius_activation_energy_eV_at_250_C": {"r²SCAN+rVV10": 0.79, "rev-vdW-DF2": 1.17, "optB88-vdW": 1.27}, "log10_rate_constant_per_second": {"r²SCAN+rVV10": [2.3, 4.1, 5.3], "rev-vdW-DF2": [-2.2, 0.5, 2.3], "optB88-vdW": [-3.4, -0.6, 1.4], "spread": [5.7, 4.7, 3.9]}}, "log10_reverse_rate_constant_per_second": {"r²SCAN+rVV10": [4.0, 5.7, 6.9], "rev-vdW-DF2": [4.8, 6.4, 7.5], "optB88-vdW": [4.9, 6.5, 7.5], "spread": [0.9, 0.8, 0.6]}, "log10_chance_that_a_colliding_molecule_reacts_before_it_leaves": {"r²SCAN+rVV10": [-10.2, -9.7, -9.3], "rev-vdW-DF2": [-16.1, -14.5, -13.3], "optB88-vdW": [-14.1, -12.8, -11.9], "spread": [5.9, 4.8, 4.0]}, "log10_rate_per_site_per_second_if_it_were_the_only_reaction": {"r²SCAN+rVV10": [-6.1, -5.6, -5.3], "rev-vdW-DF2": [-12.0, -10.4, -9.3], "optB88-vdW": [-10.0, -8.8, -7.9], "spread": [5.9, 4.8, 4.0]}}, {"equation": "HfCp(NMe₂)₃ → Hf(C₅H₅)(NMe₂)₂* + NMe₂*"}, {"equation": "[C₃H₇O]* + HfCp(NMe₂)₃ → NMe₂* + [C₃H₇O]Hf(C₅H₅)(NMe₂)₂, where the inhibitor's group is in square brackets", "vibrations": "estimated", "over_its_transition_state_from_the_bound_molecule": {"log10_prefactor_per_second_at_250_C": 11.0, "log10_rate_constant_per_second": {"r²SCAN+rVV10": [-8.9, -5.1, -2.5], "rev-vdW-DF2": [-9.0, -5.2, -2.6], "optB88-vdW": [-7.7, -4.2, -1.7], "spread": [1.3, 1.0, 0.9]}}, "log10_rate_per_site_per_second_if_it_were_the_only_reaction": {"r²SCAN+rVV10": [-17.3, -14.8, -13.1], "rev-vdW-DF2": [-18.9, -16.1, -14.2], "optB88-vdW": [-14.3, -12.4, -11.1], "spread": [4.6, 3.7, 3.1]}}]}}, "on_the_layer_with_one_molecule_missing": {"the_layer_alone": {"room_above_the_roomiest_site_Å": 3.5, "work_function_eV": 3.3, "dipole_e_Å": 1.62}, "binding": {"value": {"quantity": "adsorption energy of the whole precursor, which is negative where it binds", "eV": {"r²SCAN+rVV10": -1.46, "optB88-vdW": -1.19, "rev-vdW-DF2": -1.07}, "agreement": "The slab's 3 methods with dispersion agree on the sign, and span 0.39 eV, or 27% of r²SCAN+rVV10's value."}, "held_by": "bonding of its C to the face's Ru", "shortest_distances_Å": {"its C to the face's Ru": 2.17}, "height_of_its_Hf_above_the_undisturbed_layer's_highest_heavy_atom_Å": 0.7, "bader_charge_of_the_bound_molecule_e": -0.35}, "reactions": [{"sort": "scission of one of its C–H bonds", "equation": "HfCp(NMe₂)₃ → C₁₁H₂₂HfN₃* + H*, by C–H scission", "outcome": "DFT converged a saddle.", "doubts": ["Some of these results are doubtful; see the notes after them."], "values": [{"quantity": "energy of the saddle, from the layer and the gas apart", "eV": {"r²SCAN+rVV10": -0.85, "optB88-vdW": -0.65, "rev-vdW-DF2": -0.48}, "agreement": "The slab's 3 methods with dispersion agree on the sign, and span 0.37 eV, or 44% of r²SCAN+rVV10's value."}, {"quantity": "barrier, from the bound precursor to the saddle", "eV": {"r²SCAN+rVV10": 0.61, "optB88-vdW": 0.54, "rev-vdW-DF2": 0.59}, "agreement": "The slab's 3 methods with dispersion span 0.07 eV, or 11% of r²SCAN+rVV10's value."}, {"quantity": "that top less the same reaction's on the clean face, each from its own reactants apart, in its own cell and at its own best site, which needn't be the same one", "eV": {"r²SCAN+rVV10": 2.2, "optB88-vdW": 1.52, "rev-vdW-DF2": 1.85}, "agreement": "The slab's 3 methods with dispersion agree on the sign, and span 0.68 eV, or 31% of r²SCAN+rVV10's value."}, {"quantity": "reaction energy with all the products on the surface, from the layer and the gas apart", "eV": {"r²SCAN+rVV10": -1.65, "optB88-vdW": -1.36, "rev-vdW-DF2": -1.2}, "agreement": "The slab's 3 methods with dispersion agree on the sign, and span 0.45 eV, or 27% of r²SCAN+rVV10's value."}], "states": [{"state": "the reaction's top", "energy_eV": -0.85, "lengths_Å": {"C157–H162": 1.54, "H162–Ru86": 1.67, "C157–Ru90": 2.41}, "height_of_its_Hf_above_the_undisturbed_layer's_highest_heavy_atom_Å": 0.9, "bonded_neighbours_Å": {"Ru86": "H162 1.67, C157 2.08, 9 Ru at 2.66 to 2.76", "Ru90": "C161 2.28, C157 2.41, 9 Ru at 2.57 to 2.76", "C157": "C158 1.47, C161 1.47, Ru86 2.08, Ru90 2.41, Ru95 2.47, Hf156 2.83", "H162": "Ru86 1.67"}, "bader_charges_e": {"Ru86": 0.07, "Ru90": 0.1, "C157": -0.28, "H162": -0.03}, "work_function_eV": 3.02, "dipole_e_Å": 1.84}, {"state": "the products on the surface", "energy_eV": -1.65, "lengths_Å": {"C157–H162": 3.03, "H162–Ru86": 1.84, "C157–Ru90": 2.39}, "height_of_its_Hf_above_the_undisturbed_layer's_highest_heavy_atom_Å": 0.8, "bonded_neighbours_Å": {"Ru86": "H162 1.84, C157 2.11, 9 Ru at 2.69 to 2.76", "Ru90": "C161 2.25, C157 2.39, 9 Ru at 2.56 to 2.74", "C157": "C158 1.48, C161 1.48, Ru86 2.11, Ru90 2.39, Ru95 2.44, Hf156 2.69", "H162": "Ru86 1.84, Ru82 1.89, Ru87 1.92"}, "bader_charges_e": {"Ru86": 0.2, "Ru90": 0.12, "C157": -0.36, "H162": -0.28}, "work_function_eV": 3.13, "dipole_e_Å": 1.74}], "positions_Å": {"the reaction's top": "Ru86 9.42 5.42 12.48; Ru90 12.15 5.45 12.32; Ru95 10.79 7.80 12.31; Hf156 10.70 6.39 16.87; C157 10.60 6.07 14.06; C158 10.59 7.45 14.55; C159 11.86 7.73 15.17; C160 12.61 6.56 15.20; C161 11.85 5.49 14.58; H162 9.38 5.13 14.12; H163 9.71 8.08 14.63; H164 12.16 8.70 15.54; H165 13.61 6.45 15.59; H166 12.05 4.44 14.71; C167 7.71 5.66 16.20; N168 8.88 5.50 17.03; C169 8.59 4.63 18.16; H170 7.88 6.38 15.39; H171 7.41 4.71 15.73; H172 6.86 6.01 16.80; H173 7.80 5.07 18.80; H174 8.22 3.65 17.82; H175 9.47 4.46 18.77; C176 11.47 8.84 18.42; N177 10.34 8.01 18.02; C178 9.14 8.41 18.71; H179 11.33 9.89 18.12; H180 11.60 8.82 19.51; H181 12.40 8.48 17.97; H182 8.28 7.82 18.36; H183 9.24 8.26 19.80; H184 8.91 9.47 18.55; C185 13.13 4.62 17.87; N186 11.98 5.45 18.16; C187 11.83 5.62 19.59; H188 14.06 5.07 18.26; H189 13.04 3.62 18.33; H190 13.25 4.47 16.80; H191 11.68 4.65 20.09; H192 10.98 6.25 19.83; H193 12.74 6.07 20.04"}, "notes_on_the_results": {"doubts": ["Its saddle wasn't followed down to the reactants and the products.", "The search moved inhibitors by up to 1.6 Å across the face, and the energies include that. No barrier to those moves was calculated, so the layer may block more than this shows."]}}], "not_searched": ["No further reaction was searched, since in the learned potential the precursor reacts freely with the face itself."], "rates": {"celsius": [150, 250, 350], "gas_pressure_Pa": 10, "log10_collisions_with_a_site_per_second": [4.1, 4.1, 4.0], "the_whole_molecule": {"vibrations": "estimated", "entropy_of_adsorption_J_per_mol_K_at_250_C_and_1_bar": -263, "desorption": {"log10_prefactor_per_second_at_250_C": 21.6, "arrhenius_activation_energy_eV_at_250_C": {"r²SCAN+rVV10": 1.5, "rev-vdW-DF2": 1.11, "optB88-vdW": 1.24}, "log10_rate_constant_per_second": {"r²SCAN+rVV10": [3.7, 7.1, 9.4], "rev-vdW-DF2": [8.3, 10.9, 12.6], "optB88-vdW": [6.8, 9.7, 11.6], "spread": [4.6, 3.8, 3.2]}}, "log10_share_of_sites_taken_if_it_did_not_react": {"r²SCAN+rVV10": [-0.1, -3.0, -5.4], "rev-vdW-DF2": [-4.2, -6.8, -8.5], "optB88-vdW": [-2.7, -5.6, -7.5], "spread": [4.1, 3.8, 3.1]}}, "reactions": [{"equation": "HfCp(NMe₂)₃ → C₁₁H₂₂HfN₃* + H*, by C–H scission", "note": "By r²SCAN+rVV10 at 250 °C its H could return within a second, so its rate holds only if that H is carried off.", "vibrations": "estimated", "over_its_transition_state_from_the_bound_molecule": {"log10_prefactor_per_second_at_250_C": 14.2, "arrhenius_activation_energy_eV_at_250_C": {"r²SCAN+rVV10": 0.56, "rev-vdW-DF2": 0.54, "optB88-vdW": 0.49}, "log10_rate_constant_per_second": {"r²SCAN+rVV10": [7.5, 8.8, 9.7], "rev-vdW-DF2": [7.7, 9.0, 9.8], "optB88-vdW": [8.4, 9.5, 10.2], "spread": [0.9, 0.7, 0.5]}}, "log10_reverse_rate_constant_per_second": {"r²SCAN+rVV10": [3.3, 5.2, 6.5], "rev-vdW-DF2": [4.2, 5.9, 7.1], "optB88-vdW": [4.4, 6.1, 7.2], "spread": [1.1, 0.9, 0.7]}, "log10_chance_that_a_colliding_molecule_reacts_before_it_leaves": {"r²SCAN+rVV10": [0.0, 0.0, -0.2], "rev-vdW-DF2": [-0.7, -1.9, -2.7], "optB88-vdW": [0.0, -0.4, -1.3], "spread": [0.7, 1.9, 2.5]}, "log10_rate_per_site_per_second": {"r²SCAN+rVV10": [4.1, 4.1, 3.9], "rev-vdW-DF2": [3.5, 2.2, 1.3], "optB88-vdW": [4.1, 3.7, 2.7], "spread": [0.6, 1.9, 2.6]}}]}}, "run_times": ["annealing of the layer with the learned potential PET-MAD and D3(BJ), 2 runs (155 to 166 atoms): 280 to 645 s each on 16 vCPUs (AMD EPYC, Intel Xeon).", "search for the precursor's poses on the layer with the learned potential PET-MAD and D3(BJ), 2 runs (193 to 204 atoms): 1,045 to 1,647 s each on 16 vCPUs (AMD EPYC, Intel Xeon).", "search for the precursor's reaction in the layer with the learned potential PET-MAD and D3(BJ), 4 runs (193 to 204 atoms): 2,492 to 5,263 s each on 16 vCPUs (AMD EPYC, Intel Xeon).", "r²SCAN+rVV10 relaxation of a molecule in the DFT code, with the learned potential PET-MAD choosing the steps, 2 runs (38 to 40 atoms): 79 to 139 s each on 16 vCPUs (AMD EPYC, Intel Xeon).", "r²SCAN+rVV10 single point of a molecule in the DFT code, with a search for lower electronic states, 2 runs (38 to 40 atoms): 49 to 68 s each on 16 vCPUs (AMD EPYC).", "r²SCAN+rVV10 relaxation, with the learned potential PET-MAD choosing the steps, 18 runs (155 to 204 atoms): 135 to 1,993 s each on 16 vCPUs (AMD EPYC, Intel Xeon).", "anneals by molecular dynamics, and relaxations with a learned potential, and not DFT, 7 runs (193 to 204 atoms): 152 to 298 s each on one shared H100.", "r²SCAN+rVV10 single point, with a search for lower electronic states, 12 runs (155 to 204 atoms): 1,678 to 7,366 s each on 16 vCPUs (AMD EPYC, Intel Xeon).", "r²SCAN+rVV10 search for a saddle in the DFT code, with the learned potential PET-MAD choosing the steps, 6 runs (193 to 204 atoms): 409 to 1,880 s each on 16 vCPUs (AMD EPYC, Intel Xeon).", "r²SCAN+rVV10 held relaxation, with the learned potential PET-MAD choosing the steps (204 atoms): 1,012 s on 16 vCPUs (Intel Xeon).", "a run of the DFT code that needed more memory (204 atoms): 1,092 s on 16 vCPUs (Intel Xeon).", "r²SCAN+rVV10 single point, with a search for lower electronic states (204 atoms): 1,808 s on 32 vCPUs (Intel Xeon).", "rev-vdW-DF2 single point, with a search for lower electronic states, 13 runs (155 to 204 atoms): 865 to 3,608 s each on 16 vCPUs (AMD EPYC, Intel Xeon).", "optB88-vdW single point, with a search for lower electronic states, 13 runs (155 to 204 atoms): 953 to 3,776 s each on 16 vCPUs (AMD EPYC, Intel Xeon).", "rev-vdW-DF2 single point of a molecule in the DFT code, with a search for lower electronic states, 2 runs (38 to 40 atoms): 27 to 103 s each on 16 vCPUs (AMD EPYC, Intel Xeon).", "optB88-vdW single point of a molecule in the DFT code, with a search for lower electronic states, 2 runs (38 to 40 atoms): 33 to 48 s each on 16 vCPUs (AMD EPYC, Intel Xeon)."]}